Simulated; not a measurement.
{"material": "amorphous B₀.₇Sc₀.₃O₁.₅ on 4H-SiC", "family": "amorphous insulators on GaN and silicon carbide", "design": {"channel": "4H-SiC", "host": "B", "guest": "Sc", "share": 0.3, "nitrogen": 0}, "what": "one periodic stack of amorphous B₀.₇Sc₀.₃O₁.₅ and 4H-SiC(0001), with two interfaces", "formula": "Sc14B32C120H24O81Si120", "method": "Quenched from the melt with the learned potential PET-MAD, and partly relaxed in r²SCAN with the channel's inner planes held. The barriers use this stack's line-up, HSE06 edges for the channel, and dielectric-dependent PBE0 edges for the vibrating glass. The channel is two mirrored halves, whose backs are capped with hydrogen and face each other across a gap.", "check_against_measurements": {"summary": "Barriers for holes were compared with 18 photoemission values from three groups, mostly of simple oxides on GaN. A change of insulator within one group's values was 0.63 eV off, against 1.03 eV for predicting no change, but among the metal oxides alone it was hardly better than predicting no change. Barriers for electrons failed the same check (1.6 eV off, no better than no change), and oxynitrides, the interface's own dipole and the other properties are unchecked.", "properties": {"barrier for holes": {"bar": "missed, with an error in a change of 0.63 eV, where 0.5 was allowed and predicting no change gives 1.03", "least_change_taken_as_resolved": "0.65 eV"}}, "failed": {"barrier for electrons": "an error in a change of 1.63 eV, against a bar of 0.50 and 1.60 for predicting no change"}}, "known_limit": "Against 12 measured cases on GaN and SiC, ten of this method's conduction edges were within about 0.8 eV, as often high as low. MgO's was about 3 eV too low, and that of an oxide of Al and Ti 1.5 eV too high. So a change in the barrier for electrons between insulators was no better than predicting none.", "caveats": ["By our own rule, a cell is partly crystallised if its cations' strongest Bragg peak is over half a perfect crystal's. Glassy ones have 0.15 to 0.4 of it, and some lie between.", "The hybrid's gaps of these glasses can miss those of real films by about 2 eV either way. Silica's is 9.9 eV against a measured 8.9 (Afanas'ev and Stesmans, 2000), and MgO's barriers on GaN are 2.3 eV for holes and 0.1 for electrons, against a measured 1.2 and 2.8 (Supardan and colleagues, 2019)."], "quench_ps": 13.8, "partly_crystallised": false, "strongest_bragg_peak_of_the_cations": 0.2, "barriers_ev": {"electrons": 1.916, "holes": 3.178}, "r2scan_gap_at_one_k_point_ev": 2.556, "largest_force_left_ev_angstrom": 0.369, "structure_from_learned_potential": {"lattice_angstrom": [[9.228, 5.328, 0.0], [-9.228, 5.328, 0.0], [0.0, 0.0, 48.571]], "sites_fractional": [["Si", 0.992, 0.4983, 0.5637], ["Si", 0.1656, 0.8394, 0.5649], ["Si", 0.9973, 0.0053, 0.5659], ["Si", 0.1693, 0.3476, 0.5658], ["Si", 0.3335, 0.6679, 0.5634], ["Si", 0.333, 0.172, 0.5641], ["Si", 0.5032, 0.5055, 0.5653], ["Si", 0.6653, 0.8409, 0.5654], ["Si", 0.4958, 0.0024, 0.5635], ["Si", 0.6702, 0.3366, 0.5632], ["Si", 0.8311, 0.669, 0.5651], ["Si", 0.8326, 0.1736, 0.5632], ["C", 0.1639, 0.6683, 0.5528], ["C", 0.3307, 0.0038, 0.551], ["C", 0.1657, 0.1746, 0.5531], ["C", 0.3361, 0.5039, 0.5511], ["C", 0.4975, 0.8354, 0.5512], ["C", 0.5022, 0.3374, 0.5517], ["C", 0.6667, 0.6739, 0.552], ["C", 0.8317, 0.0051, 0.5517], ["C", 0.6645, 0.1682, 0.5507], ["C", 0.8319, 0.5042, 0.55], ["C", 0.9989, 0.8378, 0.5524], ["C", 0.0008, 0.3369, 0.5507], ["Si", 0.1658, 0.6669, 0.5129], ["Si", 0.3326, 0.0006, 0.5123], ["Si", 0.1661, 0.1684, 0.5133], ["Si", 0.3339, 0.5003, 0.5124], ["Si", 0.4998, 0.8332, 0.5124], ["Si", 0.5006, 0.3342, 0.5126], ["Si", 0.6666, 0.6681, 0.513], ["Si", 0.833, 0.0006, 0.5127], ["Si", 0.6662, 0.1668, 0.5121], ["Si", 0.833, 0.5009, 0.512], ["Si", 0.9996, 0.8341, 0.5131], ["Si", 0.0005, 0.3336, 0.5122], ["C", 0.1667, 0.5, 0.4995], ["C", 0.3333, 0.8333, 0.4995], ["C", 0.1667, 1.0, 0.4995], ["C", 0.3333, 0.3333, 0.4995], ["C", 0.5, 0.6667, 0.4995], ["C", 0.5, 0.1667, 0.4995], ["C", 0.6667, 0.5, 0.4995], ["C", 0.8333, 0.8333, 0.4995], ["C", 0.6667, 1.0, 0.4995], ["C", 0.8333, 0.3333, 0.4995], ["C", 0.0, 0.6667, 0.4995], ["C", 0.0, 0.1667, 0.4995], ["Si", 0.1667, 0.5, 0.4605], ["Si", 0.3333, 0.8333, 0.4605], ["Si", 0.1667, 1.0, 0.4605], ["Si", 0.3333, 0.3333, 0.4605], ["Si", 0.5, 0.6667, 0.4605], ["Si", 0.5, 0.1667, 0.4605], ["Si", 0.6667, 0.5, 0.4605], ["Si", 0.8333, 0.8333, 0.4605], ["Si", 0.6667, 1.0, 0.4605], ["Si", 0.8333, 0.3333, 0.4605], ["Si", 0.0, 0.6667, 0.4605], ["Si", 0.0, 0.1667, 0.4605], ["C", 0.1667, 0.6667, 0.4475], ["C", 0.3333, 0.0, 0.4475], ["C", 0.1667, 0.1667, 0.4475], ["C", 0.3333, 0.5, 0.4475], ["C", 0.5, 0.8333, 0.4475], ["C", 0.5, 0.3333, 0.4475], ["C", 0.6667, 0.6667, 0.4475], ["C", 0.8333, 0.0, 0.4475], ["C", 0.6667, 0.1667, 0.4475], ["C", 0.8333, 0.5, 0.4475], ["C", 0.0, 0.8333, 0.4475], ["C", 0.0, 0.3333, 0.4475], ["Si", 0.1667, 0.6667, 0.4087], ["Si", 0.3333, 0.0, 0.4087], ["Si", 0.1667, 0.1667, 0.4087], ["Si", 0.3333, 0.5, 0.4087], ["Si", 0.5, 0.8333, 0.4087], ["Si", 0.5, 0.3333, 0.4087], ["Si", 0.6667, 0.6667, 0.4087], ["Si", 0.8333, 0.0, 0.4087], ["Si", 0.6667, 0.1667, 0.4087], ["Si", 0.8333, 0.5, 0.4087], ["Si", 0.0, 0.8333, 0.4087], ["Si", 0.0, 0.3333, 0.4087], ["C", 1.0, 0.5, 0.3958], ["C", 0.1667, 0.8333, 0.3958], ["C", 0.0, 0.0, 0.3958], ["C", 0.1667, 0.3333, 0.3958], ["C", 0.3333, 0.6667, 0.3958], ["C", 0.3333, 0.1667, 0.3958], ["C", 0.5, 0.5, 0.3958], ["C", 0.6667, 0.8333, 0.3958], ["C", 0.5, 1.0, 0.3958], ["C", 0.6667, 0.3333, 0.3958], ["C", 0.8333, 0.6667, 0.3958], ["C", 0.8333, 0.1667, 0.3958], ["Si", 1.0, 0.5, 0.3569], ["Si", 0.1667, 0.8333, 0.3569], ["Si", 0.0, 0.0, 0.3569], ["Si", 0.1667, 0.3333, 0.3569], ["Si", 0.3333, 0.6667, 0.3569], ["Si", 0.3333, 0.1667, 0.3569], ["Si", 0.5, 0.5, 0.3569], ["Si", 0.6667, 0.8333, 0.3569], ["Si", 0.5, 1.0, 0.3569], ["Si", 0.6667, 0.3333, 0.3569], ["Si", 0.8333, 0.6667, 0.3569], ["Si", 0.8333, 0.1667, 0.3569], ["C", 0.1667, 0.6667, 0.3439], ["C", 0.3333, 0.0, 0.3439], ["C", 0.1667, 0.1667, 0.3439], ["C", 0.3333, 0.5, 0.3439], ["C", 0.5, 0.8333, 0.3439], ["C", 0.5, 0.3333, 0.3439], ["C", 0.6667, 0.6667, 0.3439], ["C", 0.8333, 0.0, 0.3439], ["C", 0.6667, 0.1667, 0.3439], ["C", 0.8333, 0.5, 0.3439], ["C", 0.0, 0.8333, 0.3439], ["C", 0.0, 0.3333, 0.3439], ["H", 0.1667, 0.6667, 0.3218], ["H", 0.3333, 0.0, 0.3218], ["H", 0.1667, 0.1667, 0.3218], ["H", 0.3333, 0.5, 0.3218], ["H", 0.5, 0.8333, 0.3218], ["H", 0.5, 0.3333, 0.3218], ["H", 0.6667, 0.6667, 0.3218], ["H", 0.8333, 0.0, 0.3218], ["H", 0.6667, 0.1667, 0.3218], ["H", 0.8333, 0.5, 0.3218], ["H", 0.0, 0.8333, 0.3218], ["H", 0.0, 0.3333, 0.3218], ["Si", 0.0001, 0.4988, 0.9991], ["Si", 0.1674, 0.8321, 0.0013], ["Si", 0.9983, 0.9961, 0.9994], ["Si", 0.1629, 0.3298, 0.0005], ["Si", 0.3325, 0.6748, 0.0018], ["Si", 0.336, 0.1673, 0.0012], ["Si", 0.5017, 0.4995, 0.9984], ["Si", 0.6614, 0.8281, 0.9978], ["Si", 0.5076, 0.0067, 0.001], ["Si", 0.6666, 0.3306, 0.0029], ["Si", 0.8345, 0.6642, 0.9987], ["Si", 0.828, 0.1674, 0.9995], ["C", 0.1637, 0.6647, 0.0139], ["C", 0.3353, 0.0, 0.013], ["C", 0.1666, 0.1652, 0.0131], ["C", 0.3336, 0.5026, 0.011], ["C", 0.5014, 0.8361, 0.0134], ["C", 0.5003, 0.3355, 0.0135], ["C", 0.6671, 0.665, 0.0118], ["C", 0.8304, 0.9985, 0.0109], ["C", 0.6685, 0.1676, 0.0155], ["C", 0.8349, 0.4994, 0.0129], ["C", 0.0, 0.8315, 0.0126], ["C", 0.9982, 0.3321, 0.0125], ["Si", 0.1657, 0.666, 0.0524], ["Si", 0.3338, 0.0001, 0.052], ["Si", 0.1663, 0.1661, 0.0519], ["Si", 0.3338, 0.5006, 0.0513], ["Si", 0.5008, 0.8342, 0.052], ["Si", 0.5001, 0.3343, 0.0522], ["Si", 0.6668, 0.6663, 0.0511], ["Si", 0.8323, 0.9995, 0.0509], ["Si", 0.6672, 0.1665, 0.053], ["Si", 0.8341, 0.5003, 0.0518], ["Si", 0.9996, 0.8329, 0.0516], ["Si", 0.9991, 0.3329, 0.0516], ["C", 0.1667, 0.5, 0.0647], ["C", 0.3333, 0.8333, 0.0647], ["C", 0.1667, 1.0, 0.0647], ["C", 0.3333, 0.3333, 0.0647], ["C", 0.5, 0.6667, 0.0647], ["C", 0.5, 0.1667, 0.0647], ["C", 0.6667, 0.5, 0.0647], ["C", 0.8333, 0.8333, 0.0647], ["C", 0.6667, 1.0, 0.0647], ["C", 0.8333, 0.3333, 0.0647], ["C", 0.0, 0.6667, 0.0647], ["C", 0.0, 0.1667, 0.0647], ["Si", 0.1667, 0.5, 0.1037], ["Si", 0.3333, 0.8333, 0.1037], ["Si", 0.1667, 1.0, 0.1037], ["Si", 0.3333, 0.3333, 0.1037], ["Si", 0.5, 0.6667, 0.1037], ["Si", 0.5, 0.1667, 0.1037], ["Si", 0.6667, 0.5, 0.1037], ["Si", 0.8333, 0.8333, 0.1037], ["Si", 0.6667, 1.0, 0.1037], ["Si", 0.8333, 0.3333, 0.1037], ["Si", 0.0, 0.6667, 0.1037], ["Si", 0.0, 0.1667, 0.1037], ["C", 0.1667, 0.6667, 0.1167], ["C", 0.3333, 0.0, 0.1167], ["C", 0.1667, 0.1667, 0.1167], ["C", 0.3333, 0.5, 0.1167], ["C", 0.5, 0.8333, 0.1167], ["C", 0.5, 0.3333, 0.1167], ["C", 0.6667, 0.6667, 0.1167], ["C", 0.8333, 0.0, 0.1167], ["C", 0.6667, 0.1667, 0.1167], ["C", 0.8333, 0.5, 0.1167], ["C", 0.0, 0.8333, 0.1167], ["C", 0.0, 0.3333, 0.1167], ["Si", 0.1667, 0.6667, 0.1555], ["Si", 0.3333, 0.0, 0.1555], ["Si", 0.1667, 0.1667, 0.1555], ["Si", 0.3333, 0.5, 0.1555], ["Si", 0.5, 0.8333, 0.1555], ["Si", 0.5, 0.3333, 0.1555], ["Si", 0.6667, 0.6667, 0.1555], ["Si", 0.8333, 0.0, 0.1555], ["Si", 0.6667, 0.1667, 0.1555], ["Si", 0.8333, 0.5, 0.1555], ["Si", 0.0, 0.8333, 0.1555], ["Si", 0.0, 0.3333, 0.1555], ["C", 1.0, 0.5, 0.1684], ["C", 0.1667, 0.8333, 0.1684], ["C", 0.0, 0.0, 0.1684], ["C", 0.1667, 0.3333, 0.1684], ["C", 0.3333, 0.6667, 0.1684], ["C", 0.3333, 0.1667, 0.1684], ["C", 0.5, 0.5, 0.1684], ["C", 0.6667, 0.8333, 0.1684], ["C", 0.5, 1.0, 0.1684], ["C", 0.6667, 0.3333, 0.1684], ["C", 0.8333, 0.6667, 0.1684], ["C", 0.8333, 0.1667, 0.1684], ["Si", 1.0, 0.5, 0.2074], ["Si", 0.1667, 0.8333, 0.2074], ["Si", 0.0, 0.0, 0.2074], ["Si", 0.1667, 0.3333, 0.2074], ["Si", 0.3333, 0.6667, 0.2074], ["Si", 0.3333, 0.1667, 0.2074], ["Si", 0.5, 0.5, 0.2074], ["Si", 0.6667, 0.8333, 0.2074], ["Si", 0.5, 1.0, 0.2074], ["Si", 0.6667, 0.3333, 0.2074], ["Si", 0.8333, 0.6667, 0.2074], ["Si", 0.8333, 0.1667, 0.2074], ["C", 0.1667, 0.6667, 0.2203], ["C", 0.3333, 0.0, 0.2203], ["C", 0.1667, 0.1667, 0.2203], ["C", 0.3333, 0.5, 0.2203], ["C", 0.5, 0.8333, 0.2203], ["C", 0.5, 0.3333, 0.2203], ["C", 0.6667, 0.6667, 0.2203], ["C", 0.8333, 0.0, 0.2203], ["C", 0.6667, 0.1667, 0.2203], ["C", 0.8333, 0.5, 0.2203], ["C", 0.0, 0.8333, 0.2203], ["C", 0.0, 0.3333, 0.2203], ["H", 0.1667, 0.6667, 0.2424], ["H", 0.3333, 0.0, 0.2424], ["H", 0.1667, 0.1667, 0.2424], ["H", 0.3333, 0.5, 0.2424], ["H", 0.5, 0.8333, 0.2424], ["H", 0.5, 0.3333, 0.2424], ["H", 0.6667, 0.6667, 0.2424], ["H", 0.8333, 0.0, 0.2424], ["H", 0.6667, 0.1667, 0.2424], ["H", 0.8333, 0.5, 0.2424], ["H", 0.0, 0.8333, 0.2424], ["H", 0.0, 0.3333, 0.2424], ["B", 0.0998, 0.2665, 0.6624], ["O", 0.8657, 0.3875, 0.6837], ["Sc", 0.0552, 0.37, 0.9349], ["O", 0.192, 0.546, 0.6381], ["Sc", 0.4971, 0.8665, 0.6225], ["O", 0.3241, 0.3236, 0.7511], ["O", 0.4717, 0.2724, 0.6369], ["O", 0.2492, 0.5247, 0.9249], ["O", 0.3143, 0.8249, 0.928], ["O", 0.0415, 0.8183, 0.8439], ["O", 0.2281, 0.5828, 0.8781], ["O", 0.9811, 0.01, 0.599], ["B", 0.1866, 0.7736, 0.695], ["O", 0.3382, 0.2561, 0.9168], ["O", 0.6893, 0.4124, 0.6587], ["B", 0.314, 0.5908, 0.8992], ["Sc", 0.7452, 0.9754, 0.6963], ["B", 0.2363, 0.2589, 0.8994], ["O", 0.9219, 0.9273, 0.6888], ["B", 0.7484, 0.3295, 0.9194], ["O", 0.1697, 0.8528, 0.5985], ["O", 0.2355, 0.2837, 0.6618], ["O", 0.7259, 0.888, 0.7312], ["O", 0.8927, 0.3821, 0.9163], ["O", 0.1366, 0.4564, 0.7274], ["B", 0.276, 0.7875, 0.9544], ["O", 0.8298, 0.1967, 0.5974], ["B", 0.24, 0.2074, 0.7328], ["O", 0.9302, 0.8724, 0.7474], ["O", 0.6542, 0.303, 0.9695], ["O", 0.0988, 0.1652, 0.7304], ["O", 0.6016, 0.0312, 0.6492], ["B", 0.2201, 0.807, 0.9065], ["B", 0.5437, 0.2291, 0.779], ["O", 0.1842, 0.8233, 0.9674], ["O", 0.2233, 0.6909, 0.6797], ["B", 0.1864, 0.4328, 0.7043], ["O", 0.751, 0.8769, 0.6553], ["O", 0.8014, 0.1817, 0.966], ["O", 0.0344, 0.6487, 0.6468], ["B", 0.1789, 0.6648, 0.6504], ["O", 0.6608, 0.8651, 0.5992], ["O", 0.2509, 0.8639, 0.7168], ["O", 0.3333, 0.1765, 0.5973], ["B", 0.8095, 0.0826, 0.7832], ["O", 0.3204, 0.4506, 0.699], ["O", 0.0781, 0.3558, 0.6829], ["B", 0.3626, 0.1575, 0.6235], ["O", 0.8351, 0.7886, 0.831], ["O", 0.2934, 0.1673, 0.8333], ["O", 0.5181, 0.1453, 0.7572], ["B", 0.346, 0.3687, 0.68], ["O", 0.1471, 0.3115, 0.9668], ["B", 0.7077, 0.1872, 0.8149], ["O", 0.6297, 0.8009, 0.9653], ["O", 0.7081, 0.435, 0.9193], ["B", 0.8383, 0.3386, 0.6076], ["O", 0.3319, 0.6563, 0.598], ["Sc", 0.4372, 0.058, 0.7205], ["Sc", 0.1659, 0.1532, 0.9471], ["B", 0.3384, 0.2796, 0.7769], ["O", 0.4973, 0.3298, 0.8594], ["O", 0.4643, 0.2963, 0.7867], ["O", 0.9623, 0.465, 0.5965], ["O", 0.462, 0.6606, 0.9016], ["B", 0.1652, 0.5528, 0.8059], ["O", 0.4969, 0.4889, 0.9637], ["B", 0.9238, 0.3042, 0.691], ["O", 0.8444, 0.6559, 0.9656], ["O", 0.7375, 0.2393, 0.8409], ["O", 0.6986, 0.3401, 0.5973], ["O", 0.8406, 0.3349, 0.6365], ["B", 0.8217, 0.9051, 0.7515], ["O", 0.857, 0.182, 0.7043], ["B", 0.6605, 0.1655, 0.9573], ["Sc", 0.8483, 0.0346, 0.6224], ["Sc", 0.1333, 0.6846, 0.8629], ["O", 0.3445, 0.1771, 0.9674], ["O", 0.9845, 0.1709, 0.6494], ["O", 0.2539, 0.2731, 0.8719], ["Sc", 0.6648, 0.4946, 0.6195], ["O", 0.5514, 0.9877, 0.6968], ["O", 0.1792, 0.3952, 0.5992], ["B", 0.2459, 0.8958, 0.6223], ["O", 0.4826, 0.9933, 0.5967], ["B", 0.9869, 0.7179, 0.663], ["O", 0.1834, 0.4731, 0.7893], ["O", 0.4715, 0.368, 0.6812], ["B", 0.8007, 0.3795, 0.6589], ["O", 0.8431, 0.5704, 0.8494], ["O", 0.871, 0.7354, 0.656], ["O", 0.287, 0.1239, 0.7209], ["B", 0.2276, 0.5279, 0.6122], ["O", 0.5214, 0.1703, 0.6791], ["O", 0.6468, 0.192, 0.9284], ["Sc", 0.0641, 0.9414, 0.7176], ["O", 0.2856, 0.8058, 0.6361], ["O", 0.6508, 0.2647, 0.7994], ["B", 0.3543, 0.26, 0.8555], ["B", 0.9811, 0.8965, 0.8308], ["O", 0.0584, 0.7783, 0.6878], ["O", 0.8173, 0.6492, 0.5981], ["B", 0.8911, 0.7063, 0.8423], ["B", 0.8505, 0.8454, 0.6664], ["O", 0.1457, 0.6316, 0.8226], ["Sc", 0.5148, 0.3283, 0.9411], ["O", 0.902, 0.2129, 0.7718], ["O", 0.0091, 0.9943, 0.9663], ["O", 0.5369, 0.0358, 0.9678], ["Sc", 0.4707, 0.6555, 0.9415], ["O", 0.2091, 0.2133, 0.7915], ["O", 0.0431, 0.0301, 0.8205], ["O", 0.5121, 0.5031, 0.5986], ["O", 0.8079, 0.9575, 0.7768], ["O", 0.0719, 0.7084, 0.9092], ["B", 0.5308, 0.2982, 0.6646], ["B", 0.5594, 0.0634, 0.6731], ["Sc", 0.9189, 0.5842, 0.9364], ["O", 0.3328, 0.7089, 0.9676], ["O", 0.2875, 0.0238, 0.6359], ["O", 0.1085, 0.2294, 0.9127], ["O", 0.009, 0.5011, 0.9651], ["Sc", 0.0948, 0.3177, 0.758], ["B", 0.1832, 0.1365, 0.8161], ["O", 0.2696, 0.8628, 0.8816], ["Sc", 0.6706, 0.3774, 0.8384], ["O", 0.7187, 0.0768, 0.8044]]}, "structure_after_r2scan": {"lattice_angstrom": [[9.228, 5.328, 0.0], [-9.228, 5.328, 0.0], [0.0, 0.0, 48.571]], "sites_fractional": [["Si", 0.9936, 0.4945, 0.5633], ["Si", 0.1659, 0.8344, 0.5649], ["Si", 0.9971, 0.0016, 0.5658], ["Si", 0.1698, 0.3413, 0.5646], ["Si", 0.3333, 0.6625, 0.5625], ["Si", 0.333, 0.1672, 0.5642], ["Si", 0.5044, 0.5005, 0.5654], ["Si", 0.6666, 0.8365, 0.5646], ["Si", 0.4959, 0.9985, 0.5632], ["Si", 0.6717, 0.3326, 0.5632], ["Si", 0.8319, 0.6645, 0.565], ["Si", 0.8337, 0.1691, 0.5624], ["C", 0.1648, 0.665, 0.5525], ["C", 0.3306, 0.0, 0.551], ["C", 0.1662, 0.1698, 0.5529], ["C", 0.3376, 0.4998, 0.5507], ["C", 0.4981, 0.8319, 0.5511], ["C", 0.5024, 0.3327, 0.552], ["C", 0.6674, 0.6696, 0.552], ["C", 0.8325, 0.0013, 0.5513], ["C", 0.6648, 0.1643, 0.5505], ["C", 0.8329, 0.5008, 0.55], ["C", 0.9995, 0.8343, 0.5527], ["C", 0.0017, 0.3334, 0.5502], ["Si", 0.1657, 0.6662, 0.5127], ["Si", 0.3325, 1.0, 0.5124], ["Si", 0.1662, 0.1673, 0.5131], ["Si", 0.3345, 0.4996, 0.5122], ["Si", 0.4998, 0.8327, 0.5123], ["Si", 0.5008, 0.3334, 0.5127], ["Si", 0.6666, 0.6673, 0.513], ["Si", 0.8332, 1.0, 0.5125], ["Si", 0.666, 0.1662, 0.512], ["Si", 0.8331, 0.5003, 0.512], ["Si", 0.9997, 0.8335, 0.5132], ["Si", 0.0006, 0.3331, 0.512], ["C", 0.1667, 0.5, 0.4995], ["C", 0.3333, 0.8333, 0.4995], ["C", 0.1667, 1.0, 0.4995], ["C", 0.3333, 0.3333, 0.4995], ["C", 0.5, 0.6667, 0.4995], ["C", 0.5, 0.1667, 0.4995], ["C", 0.6667, 0.5, 0.4995], ["C", 0.8333, 0.8333, 0.4995], ["C", 0.6667, 1.0, 0.4995], ["C", 0.8333, 0.3333, 0.4995], ["C", 0.0, 0.6667, 0.4995], ["C", 0.0, 0.1667, 0.4995], ["Si", 0.1667, 0.5, 0.4605], ["Si", 0.3333, 0.8333, 0.4605], ["Si", 0.1667, 1.0, 0.4605], ["Si", 0.3333, 0.3333, 0.4605], ["Si", 0.5, 0.6667, 0.4605], ["Si", 0.5, 0.1667, 0.4605], ["Si", 0.6667, 0.5, 0.4605], ["Si", 0.8333, 0.8333, 0.4605], ["Si", 0.6667, 1.0, 0.4605], ["Si", 0.8333, 0.3333, 0.4605], ["Si", 0.0, 0.6667, 0.4605], ["Si", 0.0, 0.1667, 0.4605], ["C", 0.1667, 0.6667, 0.4475], ["C", 0.3333, 0.0, 0.4475], ["C", 0.1667, 0.1667, 0.4475], ["C", 0.3333, 0.5, 0.4475], ["C", 0.5, 0.8333, 0.4475], ["C", 0.5, 0.3333, 0.4475], ["C", 0.6667, 0.6667, 0.4475], ["C", 0.8333, 0.0, 0.4475], ["C", 0.6667, 0.1667, 0.4475], ["C", 0.8333, 0.5, 0.4475], ["C", 0.0, 0.8333, 0.4475], ["C", 0.0, 0.3333, 0.4475], ["Si", 0.1667, 0.6667, 0.4087], ["Si", 0.3333, 0.0, 0.4087], ["Si", 0.1667, 0.1667, 0.4087], ["Si", 0.3333, 0.5, 0.4087], ["Si", 0.5, 0.8333, 0.4087], ["Si", 0.5, 0.3333, 0.4087], ["Si", 0.6667, 0.6667, 0.4087], ["Si", 0.8333, 0.0, 0.4087], ["Si", 0.6667, 0.1667, 0.4087], ["Si", 0.8333, 0.5, 0.4087], ["Si", 0.0, 0.8333, 0.4087], ["Si", 0.0, 0.3333, 0.4087], ["C", 1.0, 0.5, 0.3958], ["C", 0.1667, 0.8333, 0.3958], ["C", 0.0, 0.0, 0.3958], ["C", 0.1667, 0.3333, 0.3958], ["C", 0.3333, 0.6667, 0.3958], ["C", 0.3333, 0.1667, 0.3958], ["C", 0.5, 0.5, 0.3958], ["C", 0.6667, 0.8333, 0.3958], ["C", 0.5, 1.0, 0.3958], ["C", 0.6667, 0.3333, 0.3958], ["C", 0.8333, 0.6667, 0.3958], ["C", 0.8333, 0.1667, 0.3958], ["Si", 1.0, 0.5, 0.3569], ["Si", 0.1667, 0.8333, 0.3569], ["Si", 0.0, 0.0, 0.3569], ["Si", 0.1667, 0.3333, 0.3569], ["Si", 0.3333, 0.6667, 0.3569], ["Si", 0.3333, 0.1667, 0.3569], ["Si", 0.5, 0.5, 0.3569], ["Si", 0.6667, 0.8333, 0.3569], ["Si", 0.5, 1.0, 0.3569], ["Si", 0.6667, 0.3333, 0.3569], ["Si", 0.8333, 0.6667, 0.3569], ["Si", 0.8333, 0.1667, 0.3569], ["C", 0.1667, 0.6667, 0.3439], ["C", 0.3333, 0.0, 0.3439], ["C", 0.1667, 0.1667, 0.3439], ["C", 0.3333, 0.5, 0.3439], ["C", 0.5, 0.8333, 0.3439], ["C", 0.5, 0.3333, 0.3439], ["C", 0.6667, 0.6667, 0.3439], ["C", 0.8333, 0.0, 0.3439], ["C", 0.6667, 0.1667, 0.3439], ["C", 0.8333, 0.5, 0.3439], ["C", 0.0, 0.8333, 0.3439], ["C", 0.0, 0.3333, 0.3439], ["H", 0.1667, 0.6667, 0.3218], ["H", 0.3333, 0.0, 0.3218], ["H", 0.1667, 0.1667, 0.3218], ["H", 0.3333, 0.5, 0.3218], ["H", 0.5, 0.8333, 0.3218], ["H", 0.5, 0.3333, 0.3218], ["H", 0.6667, 0.6667, 0.3218], ["H", 0.8333, 0.0, 0.3218], ["H", 0.6667, 0.1667, 0.3218], ["H", 0.8333, 0.5, 0.3218], ["H", 0.0, 0.8333, 0.3218], ["H", 0.0, 0.3333, 0.3218], ["Si", 0.0002, 0.4989, 0.9993], ["Si", 0.1677, 0.8324, 0.0011], ["Si", 0.9976, 0.9957, 0.9994], ["Si", 0.1624, 0.3294, 0.0006], ["Si", 0.3327, 0.6749, 0.0017], ["Si", 0.3353, 0.1668, 0.0011], ["Si", 0.5016, 0.4993, 0.9987], ["Si", 0.6622, 0.8287, 0.9981], ["Si", 0.5069, 0.0058, 0.001], ["Si", 0.6661, 0.3301, 0.0027], ["Si", 0.8344, 0.6641, 0.9986], ["Si", 0.8278, 0.167, 0.9995], ["C", 0.1638, 0.665, 0.0137], ["C", 0.335, 0.9999, 0.0129], ["C", 0.1663, 0.1649, 0.0131], ["C", 0.3332, 0.5024, 0.0108], ["C", 0.5015, 0.8359, 0.0134], ["C", 0.5001, 0.3348, 0.0134], ["C", 0.6675, 0.6651, 0.0118], ["C", 0.8306, 0.9988, 0.011], ["C", 0.6679, 0.1673, 0.0154], ["C", 0.8343, 0.4989, 0.0127], ["C", 1.0, 0.8313, 0.0125], ["C", 0.9979, 0.332, 0.0125], ["Si", 0.1656, 0.666, 0.0523], ["Si", 0.3337, 0.9999, 0.0519], ["Si", 0.1662, 0.1659, 0.0519], ["Si", 0.3337, 0.5007, 0.0513], ["Si", 0.5008, 0.8342, 0.052], ["Si", 0.5001, 0.3342, 0.0521], ["Si", 0.6669, 0.6662, 0.0511], ["Si", 0.8324, 0.9996, 0.0509], ["Si", 0.6671, 0.1664, 0.0529], ["Si", 0.8339, 0.5, 0.0517], ["Si", 0.9997, 0.8327, 0.0515], ["Si", 0.9989, 0.3328, 0.0516], ["C", 0.1667, 0.5, 0.0647], ["C", 0.3333, 0.8333, 0.0647], ["C", 0.1667, 1.0, 0.0647], ["C", 0.3333, 0.3333, 0.0647], ["C", 0.5, 0.6667, 0.0647], ["C", 0.5, 0.1667, 0.0647], ["C", 0.6667, 0.5, 0.0647], ["C", 0.8333, 0.8333, 0.0647], ["C", 0.6667, 1.0, 0.0647], ["C", 0.8333, 0.3333, 0.0647], ["C", 0.0, 0.6667, 0.0647], ["C", 0.0, 0.1667, 0.0647], ["Si", 0.1667, 0.5, 0.1037], ["Si", 0.3333, 0.8333, 0.1037], ["Si", 0.1667, 1.0, 0.1037], ["Si", 0.3333, 0.3333, 0.1037], ["Si", 0.5, 0.6667, 0.1037], ["Si", 0.5, 0.1667, 0.1037], ["Si", 0.6667, 0.5, 0.1037], ["Si", 0.8333, 0.8333, 0.1037], ["Si", 0.6667, 1.0, 0.1037], ["Si", 0.8333, 0.3333, 0.1037], ["Si", 0.0, 0.6667, 0.1037], ["Si", 0.0, 0.1667, 0.1037], ["C", 0.1667, 0.6667, 0.1167], ["C", 0.3333, 0.0, 0.1167], ["C", 0.1667, 0.1667, 0.1167], ["C", 0.3333, 0.5, 0.1167], ["C", 0.5, 0.8333, 0.1167], ["C", 0.5, 0.3333, 0.1167], ["C", 0.6667, 0.6667, 0.1167], ["C", 0.8333, 0.0, 0.1167], ["C", 0.6667, 0.1667, 0.1167], ["C", 0.8333, 0.5, 0.1167], ["C", 0.0, 0.8333, 0.1167], ["C", 0.0, 0.3333, 0.1167], ["Si", 0.1667, 0.6667, 0.1555], ["Si", 0.3333, 0.0, 0.1555], ["Si", 0.1667, 0.1667, 0.1555], ["Si", 0.3333, 0.5, 0.1555], ["Si", 0.5, 0.8333, 0.1555], ["Si", 0.5, 0.3333, 0.1555], ["Si", 0.6667, 0.6667, 0.1555], ["Si", 0.8333, 0.0, 0.1555], ["Si", 0.6667, 0.1667, 0.1555], ["Si", 0.8333, 0.5, 0.1555], ["Si", 0.0, 0.8333, 0.1555], ["Si", 0.0, 0.3333, 0.1555], ["C", 1.0, 0.5, 0.1684], ["C", 0.1667, 0.8333, 0.1684], ["C", 0.0, 0.0, 0.1684], ["C", 0.1667, 0.3333, 0.1684], ["C", 0.3333, 0.6667, 0.1684], ["C", 0.3333, 0.1667, 0.1684], ["C", 0.5, 0.5, 0.1684], ["C", 0.6667, 0.8333, 0.1684], ["C", 0.5, 1.0, 0.1684], ["C", 0.6667, 0.3333, 0.1684], ["C", 0.8333, 0.6667, 0.1684], ["C", 0.8333, 0.1667, 0.1684], ["Si", 1.0, 0.5, 0.2074], ["Si", 0.1667, 0.8333, 0.2074], ["Si", 0.0, 0.0, 0.2074], ["Si", 0.1667, 0.3333, 0.2074], ["Si", 0.3333, 0.6667, 0.2074], ["Si", 0.3333, 0.1667, 0.2074], ["Si", 0.5, 0.5, 0.2074], ["Si", 0.6667, 0.8333, 0.2074], ["Si", 0.5, 1.0, 0.2074], ["Si", 0.6667, 0.3333, 0.2074], ["Si", 0.8333, 0.6667, 0.2074], ["Si", 0.8333, 0.1667, 0.2074], ["C", 0.1667, 0.6667, 0.2203], ["C", 0.3333, 0.0, 0.2203], ["C", 0.1667, 0.1667, 0.2203], ["C", 0.3333, 0.5, 0.2203], ["C", 0.5, 0.8333, 0.2203], ["C", 0.5, 0.3333, 0.2203], ["C", 0.6667, 0.6667, 0.2203], ["C", 0.8333, 0.0, 0.2203], ["C", 0.6667, 0.1667, 0.2203], ["C", 0.8333, 0.5, 0.2203], ["C", 0.0, 0.8333, 0.2203], ["C", 0.0, 0.3333, 0.2203], ["H", 0.1667, 0.6667, 0.2424], ["H", 0.3333, 0.0, 0.2424], ["H", 0.1667, 0.1667, 0.2424], ["H", 0.3333, 0.5, 0.2424], ["H", 0.5, 0.8333, 0.2424], ["H", 0.5, 0.3333, 0.2424], ["H", 0.6667, 0.6667, 0.2424], ["H", 0.8333, 0.0, 0.2424], ["H", 0.6667, 0.1667, 0.2424], ["H", 0.8333, 0.5, 0.2424], ["H", 0.0, 0.8333, 0.2424], ["H", 0.0, 0.3333, 0.2424], ["B", 0.1054, 0.2458, 0.6641], ["O", 0.8657, 0.3473, 0.6836], ["Sc", 0.0554, 0.371, 0.9358], ["O", 0.2025, 0.5292, 0.6375], ["Sc", 0.4941, 0.8498, 0.6198], ["O", 0.3535, 0.2435, 0.7558], ["O", 0.4793, 0.2557, 0.6361], ["O", 0.254, 0.5232, 0.9262], ["O", 0.3123, 0.8215, 0.9274], ["O", 0.9848, 0.6947, 0.8404], ["O", 0.237, 0.5625, 0.8786], ["O", 0.9773, 0.0061, 0.5988], ["B", 0.1844, 0.7344, 0.6952], ["O", 0.3345, 0.2541, 0.9164], ["O", 0.6962, 0.3894, 0.659], ["B", 0.3218, 0.5783, 0.9005], ["Sc", 0.753, 0.9421, 0.6951], ["B", 0.2295, 0.2554, 0.8997], ["O", 0.942, 0.9075, 0.6876], ["B", 0.7464, 0.3258, 0.9195], ["O", 0.1693, 0.8387, 0.5987], ["O", 0.2409, 0.2624, 0.6624], ["O", 0.7228, 0.8329, 0.7276], ["O", 0.891, 0.3782, 0.9164], ["O", 0.132, 0.3848, 0.7346], ["B", 0.2765, 0.7873, 0.9541], ["O", 0.8327, 0.1895, 0.5966], ["B", 0.2573, 0.1547, 0.735], ["O", 0.9199, 0.8078, 0.7446], ["O", 0.6519, 0.3014, 0.9692], ["O", 0.1143, 0.1089, 0.7374], ["O", 0.627, 0.0152, 0.6458], ["B", 0.2172, 0.7957, 0.9057], ["B", 0.5402, 0.1309, 0.7783], ["O", 0.1857, 0.8243, 0.967], ["O", 0.2287, 0.6627, 0.6789], ["B", 0.1816, 0.3702, 0.7107], ["O", 0.7661, 0.857, 0.6549], ["O", 0.801, 0.1814, 0.966], ["O", 0.0381, 0.6215, 0.6463], ["B", 0.1844, 0.6425, 0.6497], ["O", 0.6627, 0.8577, 0.5985], ["O", 0.2504, 0.8243, 0.7168], ["O", 0.329, 0.1654, 0.5975], ["B", 0.7999, 0.9849, 0.7864], ["O", 0.3121, 0.3784, 0.7059], ["O", 0.0847, 0.3263, 0.687], ["B", 0.3645, 0.1439, 0.623], ["O", 0.8128, 0.6717, 0.814], ["O", 0.1953, 0.0747, 0.8427], ["O", 0.5094, 0.0742, 0.7537], ["B", 0.346, 0.324, 0.6827], ["O", 0.1452, 0.3091, 0.9669], ["B", 0.6775, 0.0727, 0.8169], ["O", 0.6339, 0.8039, 0.9654], ["O", 0.7051, 0.4308, 0.9193], ["B", 0.8446, 0.3309, 0.607], ["O", 0.3335, 0.6462, 0.5972], ["Sc", 0.4393, 0.0159, 0.7157], ["Sc", 0.1629, 0.1501, 0.9471], ["B", 0.3395, 0.188, 0.7814], ["O", 0.4415, 0.2504, 0.8522], ["O", 0.4522, 0.1776, 0.7932], ["O", 0.9666, 0.4588, 0.5961], ["O", 0.4694, 0.6467, 0.9026], ["B", 0.1876, 0.5077, 0.8092], ["O", 0.4971, 0.4886, 0.9639], ["B", 0.9256, 0.2683, 0.6925], ["O", 0.8436, 0.654, 0.9654], ["O", 0.6509, 0.1058, 0.8419], ["O", 0.7032, 0.3352, 0.5973], ["O", 0.8504, 0.3223, 0.6357], ["B", 0.8068, 0.8322, 0.7487], ["O", 0.8604, 0.1463, 0.7062], ["B", 0.6593, 0.1629, 0.9572], ["Sc", 0.8447, 0.0278, 0.6229], ["Sc", 0.1524, 0.6655, 0.8616], ["O", 0.3422, 0.1763, 0.9672], ["O", 0.9871, 0.1584, 0.6509], ["O", 0.241, 0.2638, 0.872], ["Sc", 0.6703, 0.4873, 0.6198], ["O", 0.559, 0.9528, 0.6923], ["O", 0.1821, 0.3833, 0.5981], ["B", 0.2459, 0.8807, 0.6224], ["O", 0.4801, 0.9849, 0.5965], ["B", 0.9866, 0.6835, 0.6632], ["O", 0.1846, 0.4049, 0.7961], ["O", 0.475, 0.3309, 0.682], ["B", 0.8061, 0.3545, 0.6589], ["O", 0.7736, 0.4445, 0.8363], ["O", 0.8752, 0.7071, 0.6559], ["O", 0.2945, 0.0887, 0.7156], ["B", 0.2333, 0.5142, 0.6111], ["O", 0.5325, 0.1403, 0.6761], ["O", 0.646, 0.1878, 0.9282], ["Sc", 0.0673, 0.8993, 0.7173], ["O", 0.2859, 0.7905, 0.6364], ["O", 0.6536, 0.1564, 0.7956], ["B", 0.3015, 0.202, 0.8557], ["B", 0.9522, 0.7757, 0.8208], ["O", 0.0521, 0.7329, 0.6889], ["O", 0.8183, 0.6418, 0.5979], ["B", 0.8406, 0.5823, 0.831], ["B", 0.8645, 0.824, 0.6656], ["O", 0.1856, 0.6091, 0.8221], ["Sc", 0.5111, 0.3263, 0.9416], ["O", 0.9054, 0.1173, 0.7779], ["O", 0.0065, 0.9929, 0.9662], ["O", 0.5359, 0.0339, 0.9677], ["Sc", 0.4749, 0.6559, 0.9428], ["O", 0.2092, 0.1387, 0.7948], ["O", 0.0355, 0.9067, 0.8101], ["O", 0.5165, 0.4948, 0.5988], ["O", 0.7734, 0.8588, 0.775], ["O", 0.0718, 0.6944, 0.9085], ["B", 0.5393, 0.2737, 0.6635], ["B", 0.5758, 0.0388, 0.6695], ["Sc", 0.9156, 0.5801, 0.9365], ["O", 0.334, 0.7098, 0.9674], ["O", 0.2901, 0.0101, 0.6356], ["O", 0.1044, 0.2291, 0.9134], ["O", 0.0093, 0.5013, 0.9651], ["Sc", 0.0947, 0.246, 0.7652], ["B", 0.1493, 0.0397, 0.8169], ["O", 0.2669, 0.8479, 0.8802], ["Sc", 0.5983, 0.251, 0.8317], ["O", 0.7173, 0.9765, 0.8095]]}, "definitions": "The barrier for holes is the channel's valence edge less the insulator's, and that for electrons is the insulator's conduction edge less the channel's. By our own rule, the glass's valence edge passes over one filled level for every 20 anions, which in oxides usually puts it 0.2 to 0.7 eV under the highest, and with nitrogen can put it further. Its conduction edge passes over up to as many empty levels that are spread over fewer than ten atoms.", "run_times": ["r²SCAN and HSE06 on the channel's crystal (8 atoms): 8 s on 16 vCPUs (Intel Xeon).", "melt, quench and vibrations of the glass with PET-MAD, 6 runs (125 atoms): 2,438 to 2,941 s each on 4 vCPUs (AMD EPYC).", "r²SCAN relaxation of the glass in the DFT code, 6 runs (125 atoms): 363 to 1,267 s each on 16 vCPUs (AMD EPYC, Intel Xeon).", "levels of the glass in the DFT code, once with HSE06 and twice with dielectric-dependent PBE0, 6 runs (125 atoms): 294 to 540 s each on 16 vCPUs (AMD EPYC).", "melt and quench of the insulator on the channel with PET-MAD, 10 runs (295 atoms): 1,328 to 2,166 s each on 16 vCPUs (AMD EPYC).", "r²SCAN relaxation of the stack in the DFT code, 10 runs (391 atoms): 199 to 843 s each on 16 vCPUs (Intel Xeon)."]}